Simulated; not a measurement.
{"formula": "CoAs", "space_group": "P6_3/mmc", "property": "electric field gradients and quadrupole couplings", "method": {"name": "r²SCAN", "program": "dft", "known_error": "In our tests on 74 crystals, none a known magnet or with a U, 83 quadrupole couplings lay typically 10% from the measured ones, but small ones can be far off, and in four salts with nearly degenerate d orbitals Fe's Mössbauer splittings were mostly 1.6 to 3 times too large."}, "notes": ["The gradients are for atoms at rest. Vzz is the tensor's principal value of largest size. A coupling is the size of eQVzz/h, for the isotope's tabulated quadrupole moment Q (Stone, IAEA, INDC(NDS)-0833, 2021).", "The gradients are those of the magnetic state, whose order, uneven filling of the orbitals or slight distortion can give a site a gradient or an asymmetry that the structure's symmetry forbids. Where it makes a site's atoms differ, the largest is given. An NQR line leaves out the hyperfine field of that order, which would split it.", "The remaining notes are on the crystal's structure and ground state.", "r²SCAN puts the magnetic metals Cr, Fe and Co too low in energy beside many of their compounds, so one that has been made can seem unstable, most of all where that element is among its competing phases."], "caution": "Some of these results are doubtful; see the notes after them.", "values": {"sites": {"Co": {"Vzz_1e21_V_per_m2": -0.09, "asymmetry": 0.09, "isotope": "59Co", "quadrupole_coupling_size_MHz": 0.921, "highest_NQR_line_MHz": 0.197}, "As": {"Vzz_1e21_V_per_m2": 6.24, "asymmetry": 0.01, "Vzz_axis": "along c", "isotope": "75As", "quadrupole_coupling_size_MHz": 46.9, "highest_NQR_line_MHz": 23.5}}}, "structure": {"cell": {"a": 3.541, "c": 4.989}, "sites": [["Co", "2a", 0, 0, 0], ["As", "2c", "1/3", "2/3", 0.25]], "relaxed_in": "r²SCAN", "starting_structure": "a calculated one from the Materials Project"}, "ground_state": {"method": "r²SCAN", "program": "dft", "energy_above_hull_meV_per_atom": 43, "magnetic_order": "antiferromagnetic"}, "notes_on_the_results": {"notes": ["By Löwdin's projections, As's p orbital along the axis of Vzz holds 1.16 electrons, and the two across it 1.23 each on average. These counts move charge from anions to cations, so they compare only between sites with like neighbours, and to about 0.03 electron. In our tests an imbalance of under 0.2 electron followed the gradient poorly.", "At Co, a coarser mesh of k-points may change the gradient by up to a quarter, or by 0.04 × 10²¹ V/m² where it is small.", "The remaining notes are on the crystal's structure and ground state.", "Another structure of this formula, a measured one (COD 9007662) in space group Pnma, lies 26 meV per atom below the crystal.", "DFT often gives a metal weak moments that the real one lacks, so this one's may not be real.", "In its magnetic order, a distortion strains the crystal by up to 0.2%, which is averaged out in the structure that is given."]}, "run_times": {"this_property": ["r²SCAN single point with electric field gradients, 2 runs (8 atoms, spin-polarised): 47 s (1,638 k-points) and 2.2 min (3,672 k-points) on 16 vCPUs (AMD EPYC).", "r²SCAN single point (8 atoms, 2,600 k-points, spin-polarised): 1.7 min on 16 vCPUs (AMD EPYC).", "Together these used 75 vCPU-minutes."]}}